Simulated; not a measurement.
{"formula": "Sc2HfZr6", "space_group": "C2/m", "property": "optical response and colour of a metal", "method": {"name": "r²SCAN", "program": "dft", "known_error": "In our tests on 21 metals, its reflectance near 633 nm missed the measured one by 4 percentage points in the median, but by 19 to 28 in copper, TiN and AuAl₂, and in an earlier test by 38 in VN."}, "notes": ["The spectrum is that of independent particles, without local fields or spin–orbit coupling. The free electrons' damping isn't calculated, but taken as 0.1 eV. The transitions between bands are smeared by 0.1 eV, and their lifetimes, which would smooth peaks and dips, are left out.", "A reflectance is a flat surface's at normal incidence, and the colour is that of its mirror reflection in daylight. They and ε are means over polarisations. The film is free-standing and has that mean ε, and the sunlight is AM1.5G. The sphere is far smaller than the wavelength, and a value for a range is a mean over photon energy.", "The lowest plasmon is taken as the first energy at which ε₁ rises through zero with an ε₂ under 2, or under 5 if that zero is sharp. The strongest peak of energy loss can lie far higher."], "structure": {"cell": {"a": 16.928, "b": 3.238, "c": 7.94, "beta": 103.55}, "sites": [["Sc", "4i", 0.4064, 0, 0.6714], ["Hf", "2a", 0, 0, 0], ["Zr", "4i", 0.0733, 0, 0.6667], ["Zr", "4i", 0.2604, 0, 0.33], ["Zr", "4i", 0.3356, 0, 0.0028]], "relaxed_in": "r²SCAN", "starting_structure": "a calculated one from the Alexandria database"}, "values": {"unscreened_plasma_energy_of_free_electrons_eV": 2.94, "least_unscreened_plasma_energy_over_polarisations_eV": 2.43, "polarisation_of_plasmon_and_onset": "in the direction in which the crystal conducts best", "lowest_plasmon_eV": 7.41, "interband_onset_eV": null, "reflectance_percent": {"450 nm": 56, "550 nm": 59, "633 nm": 60, "650 nm": 59}, "permittivity_at_633_nm": {"ε1": -2.5, "ε2": 25}, "interband_ε2": {"0.5 eV": 86, "0.75 eV": 59, "1 eV": 44, "1.25 eV": 33, "1.5 eV": 25, "2 eV": 24, "3 eV": 14, "5 eV": 7.0}, "plasmonic_quality_−ε1/ε2_at_633_nm": 0.1, "colour_CIELAB": {"L*": 81, "a*": 0, "b*": 3, "C*": 3}, "sunlight_absorbed_by_an_opaque_piece_percent": 38, "daylight_through_a_10_nm_film_percent": 20, "width_of_hyperbolic_range_eV": 0.0, "absorption_of_a_small_sphere_in_water_um2_per_um3": {"400 to 700 nm": 15, "700 to 1350 nm": 4.7}, "mean_interband_ε2_from_800_to_2500_nm": 46}, "ground_state": {"method": "r²SCAN", "program": "dft", "energy_above_hull_meV_per_atom": 66, "magnetic_order": "none"}, "notes_on_the_results": {"notes": ["The free electrons' plasma energy is 2.94 eV (3.4 along b, 2.9 at 18° from c and 2.4 at 32° from a). The plasmon is given for light polarised in the direction in which the crystal conducts best. That polarisation's ε₁ first rises through zero at 1.41 eV, but with an ε₂ of 25 that is too damped to count as a plasmon. The lowest zero that is sharp, or has little loss, is the plasmon at 7.41 eV.", "For light polarised in the direction in which the crystal conducts best, the ε₂ of the transitions between bands is already over 1 at 0.3 eV, the lowest energy that is looked at, so no onset is given. A clear window, in which it stays under 1 just above the plasmon, is looked for only where the plasmon lies under 5 eV.", "At 633 nm, by axis, ε is −8.7 + 22i nearly perpendicular to the ab plane, 0.11 + 26i at 3° from a and 1.0 + 26i along b. Depending on the polarisation, the reflectance runs from 57 to 64%, a contrast of 6 points by the unrounded values.", "The absorption of a small sphere of it in water has no strong, clear peak between 0.5 and 5 eV, but rises to 76 μm² per μm³ by 5 eV. The sphere's plasmon needs ε₁ near −3.5 and a small ε₂.", "From 1.42 eV to 2.00 eV, ε₁ is negative for one polarisation and positive for another, and that is the widest of several such stretches. But to count as hyperbolic it has to be larger in size than ε₂ in both, and no such range is 0.05 eV wide. Within that stretch it comes nearest at 1.72 eV, where ε is −8.7 + 25i perpendicular to the ab plane and 3.3 + 25i along b."]}, "run_times": {"this_property": ["r²SCAN single point with independent-particle optics (9 atoms, 360 k-points, 180-point k-mesh for the optics, 167 bands, k·p interpolation between the k-points): 41 s on 16 vCPUs (AMD EPYC)."]}}